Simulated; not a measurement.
{"formula": "Cu3NbTe2S2", "space_group": "Cmm2", "property": "piezoelectric response", "method": {"name": "r²SCAN, from the Berry phases and stresses of strained cells, the Born charges and the vibrations at Γ, at 0 K", "program": "dft", "known_error": "In our tests of r²SCAN on three crystals like wurtzite, d₃₃ was 2 to 20% from the measured one, and a soft crystal's coefficients, or those whose electrons' and atoms' parts largely cancel, can be much further off."}, "notes": ["The coefficients are the independent ones of one domain, in Voigt's notation, with x along a and y in the plane of a and b. e is for a held strain, and d for a free crystal. Both change sign in the inverted crystal.", "The values leave out spin–orbit coupling.", "The remaining notes are on the crystal's structure and ground state.", "r²SCAN puts Cu's and Ag's filled d levels too high, so such a compound's gap is typically 0.6 to 1.1 eV too narrow, and can close."], "caution": "Some of these results are doubtful; see the notes after them.", "structure": {"cell": {"a": 7.96, "b": 8.292, "c": 5.693}, "sites": [["Cu", "2a", 0, 0, 0], ["Cu", "4c", 0.25, 0.25, 0.467], ["Nb", "2a", 0, 0, 0.4872], ["Te", "4d", 0.2726, 0, 0.7507], ["S", "4e", 0, 0.2266, 0.2506]], "relaxed_in": "r²SCAN", "starting_structure": "a calculated one, made by putting other elements into a structure from the Materials Project or the Crystallography Open Database and relaxing it with the learned potential PET-OMat"}, "values": {"largest_longitudinal_e_C_per_m2": 0.19, "largest_longitudinal_d_pC_per_N": 3.9, "largest_shear_d_pC_per_N": 7.5, "size_of_hydrostatic_d_pC_per_N": 2.1, "largest_longitudinal_g_mV_m_per_N": 56.4, "largest_thickness_coupling_k2_percent": 0.8, "largest_shear_thickness_coupling_k2_percent": 1.7, "largest_clamped_film_e31f_C_per_m2": 0.17, "largest_harvesting_figure_GPa": 0.41, "e_C_per_m2": {"e15": 0.1, "e24": -0.16, "e31": -0.03, "e32": -0.17, "e33": -0.02}, "d_pC_per_N": {"d15": 5.1, "d24": -7.5, "d31": 0.3, "d32": -2.6, "d33": 0.2}, "elastic_constants_GPa": {"C11": 98.1, "C12": 23.3, "C13": 19.9, "C22": 69.1, "C23": 16.0, "C33": 78.0, "C44": 20.8, "C55": 19.3, "C66": 30.6}}, "ground_state": {"method": "r²SCAN", "program": "dft", "energy_above_hull_meV_per_atom": 15, "magnetic_order": "none"}, "notes_on_the_results": {"notes": ["The longitudinal e is largest in size along (x, y, z) = (0.00, 0.81, 0.59), at −0.19 C/m². Of that, +0.10 comes from the electrons with the atoms held, and −0.29 from the atoms' shifts, to which the vibration at 418 cm⁻¹ (68% S and 30% Nb, by kinetic energy) gives −0.17.", "A plate's most nearly longitudinal thickness vibration has a coupling k² of up to 0.8%, with the plate's normal along (x, y, z) = (0.00, 0.80, 0.59). Along it, the static permittivity with the cell held is 7.6, and the stiffness against stretching is 65 GPa. A shear thickness vibration's k² is up to 1.7%, with the normal along b. Its motion is along (x, y, z) = (0.00, 0.00, 1.00), with an e of 0.16 C/m² in size and a stiffness at zero field of 20.8 GPa. The static permittivity along that normal is 7.7.", "In a film that its substrate holds in the plane, the transverse coefficient e₃₁,f, which is the charge on its faces for a stretch in the plane, is up to 0.17 C/m² in size, with the film's normal along c. With that normal, e₃₁,f is −0.17 C/m² for a stretch along (x, y, z) = (0.00, 1.00, 0.00), against −0.02 for one across that. Of the −0.17, +0.06 comes from the electrons with the atoms held, and −0.23 from the atoms' shifts, to which the vibration at 413 cm⁻¹ (79% S and 20% Nb, by kinetic energy) gives −0.28. The harvesting figure e₃₁,f²/ε is up to 0.41 GPa, with the normal along c, where the film's relative permittivity is 7.5.", "In size, the largest longitudinal d is 3.9 pC/N, along (x, y, z) = (0.00, 0.82, 0.57). The largest voltage coefficient g of a plate with electrodes on its faces, which is d over the free crystal's permittivity, both along its normal, is 56.4 mV m/N, along (x, y, z) = (0.00, 0.82, 0.58). The largest shear coefficient of any cut is 7.5 pC/N in size, with the field along b, and the shear in a plane that contains the field. The hydrostatic coefficient, which is the polarisation that an equal pressure on all sides gives, is 2.1 pC/N in size. For a field along the polar axis, in whichever sense gives the larger result, the least of the three principal strain coefficients is −0.3 pC/N. That is no further from zero than its error of 0.8 pC/N, so its sign isn't settled."]}, "run_times": {"this_property": ["r²SCAN DFPT Γ-point phonons, permittivity and Born charges with their ground state (8 atoms, 96 k-points, further k-points of its own for the field's response): 88 s on 16 vCPUs (Intel Xeon).", "r²SCAN single point with Berry-phase polarisation, 7 runs (8 atoms, 6×6×6 k-mesh): 30 to 44 s each on 4 vCPUs (Intel Xeon), summing to 4.3 min.", "Together these used 41 vCPU-minutes."]}}